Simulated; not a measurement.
{"formula": "Rb2Pb2AsP", "space_group": "P3m1", "property": "Bader charges", "method": {"name": "r²SCAN+rVV10, with Bader's analysis of the density", "program": "our DFT code", "known_error": "In our tests on over 100 crystals, our DFT code's and VASP's mean charges of an element differed by 0.01 e in the median, and by about 0.3 e at most, in perchlorates, where our DFT code's match a calculation with all the electrons."}, "notes": ["Sites are numbered by element in the order of the structure's list, and are given only where an element's atoms differ by 0.05 e or more.", "A Bader charge is not an oxidation state: in a salt it's usually smaller, and in an alloy it also counts how the atoms share the space.", "Our own script averages the atoms' charges, and gives any maximum of the density on a bond between two like atoms of a non-metal or metalloid to those atoms.", "The values leave out spin–orbit coupling.", "The remaining notes are on the crystal's structure and ground state.", "Without spin–orbit coupling, the gap in r²SCAN+rVV10 of a compound of Pb, Bi or Po can be far wider than the real one, as it is in PbTe and Bi₂Te₃.", "With spin–orbit coupling a gap in r²SCAN+rVV10 is usually too narrow, so it needn't be nearer the real one than the gap without."], "structure": {"cell": {"a": 4.242, "c": 12.967}, "sites": [["Rb", "1a", 0, 0, 0], ["Rb", "1b", "1/3", "2/3", 0.4932], ["Pb", "1c", "2/3", "1/3", 0.269], ["Pb", "1c", "2/3", "1/3", 0.7743], ["As", "1a", 0, 0, 0.6688], ["P", "1b", "1/3", "2/3", 0.1707]], "relaxed_in": "r²SCAN+rVV10", "starting_structure": "a calculated one from the Open Quantum Materials Database"}, "values": {"mean_charges_e": {"Rb": 0.72, "Pb": 0.25, "As": -0.91, "P": -1.02}, "charges_of_unlike_sites_e": {"Pb1": 0.29, "Pb2": 0.2}, "mean_basin_volumes_Å3": {"Rb": 29.9, "Pb": 37.5, "As": 34.5, "P": 32.8}}, "ground_state": {"method": "r²SCAN+rVV10", "program": "our DFT code", "energy_above_hull_meV_per_atom": 15, "magnetic_order": "none"}, "run_times": {"this_property": ["Our DFT code, r²SCAN+rVV10 single point with Bader charges (6 atoms, 225 k-points): 32 s on 4 vCPUs (Intel Xeon)."]}}